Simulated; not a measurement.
{"formula": "Na2NpBr6", "space_group": "P4_2/mnm", "property": "orbital make-up of the electronic states", "method": {"name": "r²SCAN+U (U = 1 eV on Np), with Löwdin's projections of the states", "program": "dft", "known_error": "We haven't tested it with a U on an f shell, and without a U another choice of orbitals often changes a share by 10 to 60% of itself, and typically moves a centre by 0.1 eV, or by 0.3 for an early metal's d and 0.7 for a metal's p."}, "notes": ["The DFT code projects the states on free atoms' orbitals, made orthogonal by Löwdin's method, and our own script averages over energy, so counts and shares are approximate.", "A shell's centre is the mean energy of the middle 80% of its filled states, over all its element's atoms, and its marks are the means around their 10% and 90% points. Its count includes its share of the bonds, so a formally empty shell has one too.", "Energies are from the valence-band top, and states are counted down to −12 eV, or −17 for Np 6d and Br 4p. A shell may have gaps between its marks, so its centre is a mean and needn't be a level. Weight in a distant band can pull a mark far out, and the centre too.", "The U lowers the filled states of the shell that it acts on and raises the empty ones, so these figures depend on its size.", "In reality the 5f states of Np are much changed by spin–orbit coupling and by correlation, which are left out, so their figures are only a rough guide.", "The shares of the highest filled and the lowest empty state are means over any states that are degenerate with them. Those within 0.3 eV can differ, since a flatter band nearby can outweigh that state.", "The rest of the states lies in shells that aren't named, such as most elements' outer s, or in no orbital, as between the atoms. Most metals' empty p shells aren't projected on, so their neighbours' counts and shares take in part of that weight.", "The d shell of Np is wide enough to take in part of the neighbours' states, so its weight in the filled states can be too high.", "These states are calculated without spin–orbit coupling, which would split Br 4p.", "The remaining notes are on the crystal's structure and ground state.", "The ground state's moments on neptunium are the spins alone, without the orbital moments that spin–orbit coupling brings. The real moments on neptunium, and their order, may be quite different, or they may vanish.", "r²SCAN+U can choose the wrong magnetic order, or give one to a crystal that really has none."], "caution": "The crystal's structure or ground state is in some doubt; see the notes after the results.", "values": {"filled_shells": {"Np 6d": {"electrons_per_atom": 2.2, "centre_eV": null, "lower_mark_eV": null, "upper_mark_eV": -1.4}, "Np 5f": {"electrons_per_atom": 3.8, "centre_eV": -1.11, "lower_mark_eV": -1.7, "upper_mark_eV": -0.3}, "Br 4p": {"electrons_per_atom": 5.4, "centre_eV": -1.29, "lower_mark_eV": -2.4, "upper_mark_eV": -0.4}}, "shares_within_0.3_eV_of_the_valence_band_top_percent": {"Br 4p": 83, "Np 5f": 16}, "shares_within_0.3_eV_of_the_conduction_band_bottom_percent": {"Np 5f": 83, "Br 4p": 15, "the rest": 2}, "shares_of_the_highest_filled_state_percent": {"Br 4p": 100}, "shares_of_the_lowest_empty_state_percent": {"Np 5f": 86, "Br 4p": 12, "the rest": 2}}, "structure": {"cell": {"a": 6.86, "c": 12.879}, "sites": [["Na", "4e", 0, 0, 0.3341], ["Np", "2a", 0, 0, 0], ["Br", "4f", 0.2866, 0.2866, 0], ["Br", "8j", 0.3047, 0.3047, 0.3425]], "relaxed_in": "r²SCAN+U (U = 1 eV on Np)", "starting_structure": "a calculated one from the Open Quantum Materials Database"}, "ground_state": {"method": "r²SCAN+U", "program": "dft", "energy_above_hull_meV_per_atom": 0, "magnetic_order": "antiferromagnetic", "kind_of_order_is_decided_in_this_method": false}, "notes_on_the_results": {"notes": ["Part of Np 6d lies far down, among the s bands, which pull its lower mark down to −13.5 eV, and can pull its centre too, which comes out at −3.61 eV, so neither is given as a value.", "The remaining notes are on the crystal's structure and ground state.", "The magnetic order is undecided, since the lowest states are too close to rank with confidence.", "The electrons with a U may settle in several states, and this is the lowest that a search found in this cell."]}, "run_times": {"this_property": ["r²SCAN+U single point with density of states (18 atoms, 48 k-points, 320-point k-mesh for the density of states, spin-polarised): 83 s on 16 vCPUs (Intel Xeon)."]}}